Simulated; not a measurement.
{"formula": "ZrCoSb", "space_group": "F-43m", "property": "sound speeds, the Debye temperature, and rough estimates of the thermal conductivity", "method": {"name": "Christoffel's equation for sound, starting from the crystal as relaxed in rVV10", "program": "VASP 6.6.1", "run_in": "rVV10", "by_quantity": ["Debye temperature, longitudinal speed of sound, transverse speed of sound: rVV10, from the elastic constants"], "in_general": "The elastic constants, from strained cells in the ground state's own method, give the speeds and the Debye temperature. Cahill's model gives the conductivity of a glass, and Slack's formula a rough one for the crystal, with no scattering calculated and the anharmonicity guessed from Poisson's ratio. In our test on 51 measured crystals, with r²SCAN's elastic constants, Slack's was typically off by a factor of 2.6, either way. The ground state's own program gives the stresses. Our own scripts fit the elastic constants to them, and apply the published formulas."}, "structure": {"cell": {"a": 6.147}, "sites": [["Zr", "4a", 0, 0, 0], ["Co", "4c", 0.25, 0.25, 0.25], ["Sb", "4b", 0.5, 0.5, 0.5]], "relaxed_in": "rVV10", "starting_structure": "a calculated one from the Open Quantum Materials Database"}, "values": {"longitudinal_sound_speed_of_a_polycrystal_in_km/s": 5.42, "shear_sound_speed_of_a_polycrystal_in_km/s": 3.09, "Debye_mean_of_the_sound_speeds_in_km/s": 3.42, "highest_sound_speed_in_any_direction_in_km/s": 5.68, "lowest_sound_speed_in_any_direction_in_km/s": 2.88, "acoustic_impedance_of_a_polycrystal_in_MRayl": 42.1, "Debye_temperature_from_the_elastic_constants_in_K": 379, "least_lattice_thermal_conductivity_at_300_K_by_Cahill's_model_in_W/(m_K)": 0.81, "lattice_thermal_conductivity_at_300_K_by_Slack's_formula_in_W/(m_K)": 28.3}, "notes_on_the_results": {"notes": ["Sound, from the elastic constants by VASP's rVV10: in a polycrystal 5.42 km/s lengthwise and 3.09 in shear, from a bulk modulus of 130 GPa, a shear modulus of 74.1 GPa and a density of 7.78 g/cm³. Its acoustic impedance is 42.1 MRayl.", "The three waves' speeds in km/s are 5.68, 2.88 and 2.88 along a. Over all directions they range from 2.88 to 5.68.", "Debye temperature: 379 K, from a mean speed of 3.42 km/s, which is over the single crystal's directions and weights the slowest waves most.", "Cahill's model gives 0.81 W/(m K) at 300 K for the conductivity that its lattice would have as a glass, which is roughly the least that it could have.", "Slack's formula gives 28 W/(m K) at 300 K, for 3 atoms in the primitive cell and a Grüneisen parameter of 1.55, which is only guessed from Poisson's ratio, 0.26. No scattering of phonons was calculated."]}, "run_times": {"this_calculation": ["The learned potential PET-OMat, finite-difference Hessian to precondition DFT's relaxation, 2 runs (3 atoms): 7 to 8 s each on 4 vCPUs (Intel Xeon).", "VASP, rVV10 relaxation in a fixed cell for the elastic constants, 2 runs (3 atoms, 7×7×7 k-mesh): 69 s (2 steps) and 99 s (3 steps) on 16 vCPUs.", "Together these used 46 vCPU-minutes."]}}